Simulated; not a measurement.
{"formula": "NiRh4Ga5", "space_group": "P4/mmm", "property": "optical response and colour of a metal", "method": {"name": "r²SCAN", "program": "dft", "known_error": "In our tests on 21 metals, its reflectance near 633 nm missed the measured one by 4 percentage points in the median, but by 19 to 28 in copper, TiN and AuAl₂, and in an earlier test by 38 in VN."}, "notes": ["The spectrum is that of independent particles, without local fields or spin–orbit coupling. The free electrons' damping isn't calculated, but taken as 0.1 eV. The transitions between bands are smeared by 0.1 eV, and their lifetimes, which would smooth peaks and dips, are left out.", "A reflectance is a flat surface's at normal incidence, and the colour is that of its mirror reflection in daylight. They and ε are means over polarisations. The film is free-standing and has that mean ε, and the sunlight is AM1.5G. The sphere is far smaller than the wavelength, and a value for a range is a mean over photon energy.", "The lowest plasmon is taken as the first energy at which ε₁ rises through zero with an ε₂ under 2, or under 5 if that zero is sharp. The strongest peak of energy loss can lie far higher. Over 8 eV ε₁ often grazes zero, so the plasmon can be many eV wide, and another zero could have counted. Its energy hasn't been tested against measurement."], "values": {"unscreened_plasma_energy_of_free_electrons_eV": 4.71, "least_unscreened_plasma_energy_over_polarisations_eV": 3.9, "polarisation_of_plasmon_and_onset": "across c", "lowest_plasmon_eV": 19.11, "interband_onset_eV": null, "reflectance_percent": {"450 nm": 46, "550 nm": 46, "633 nm": 46, "650 nm": 47}, "permittivity_at_633_nm": {"ε1": 1.6, "ε2": 14}, "interband_ε2": {"0.5 eV": 33, "0.75 eV": 37, "1 eV": 27, "1.25 eV": 22, "1.5 eV": 18, "2 eV": 14, "3 eV": 11, "5 eV": 5.6}, "colour_CIELAB": {"L*": 74, "a*": -1, "b*": 0, "C*": 1}, "sunlight_absorbed_by_an_opaque_piece_percent": 45, "daylight_through_a_10_nm_film_percent": 30, "width_of_hyperbolic_range_eV": 0.0, "absorption_of_a_small_sphere_in_water_um2_per_um3": {"400 to 700 nm": 17, "700 to 1350 nm": 7.1}, "mean_interband_ε2_from_800_to_2500_nm": 28}, "structure": {"cell": {"a": 2.999, "c": 14.712}, "sites": [["Ni", "1a", 0, 0, 0], ["Rh", "2g", 0, 0, 0.1935], ["Rh", "2g", 0, 0, 0.3978], ["Ga", "1d", 0.5, 0.5, 0.5], ["Ga", "2h", 0.5, 0.5, 0.091], ["Ga", "2h", 0.5, 0.5, 0.295]], "relaxed_in": "r²SCAN", "starting_structure": "a calculated one from the Alexandria database"}, "ground_state": {"method": "r²SCAN", "program": "dft", "energy_above_hull_meV_per_atom": 18, "magnetic_order": "none"}, "notes_on_the_results": {"notes": ["The free electrons' plasma energy is 4.71 eV (5.1 across c and 3.9 along c). The plasmon is given for light polarised across c, where the crystal conducts best. That polarisation's ε₁ first rises through zero at 1.87 eV, but with an ε₂ of 15 that is too damped to count as a plasmon. The lowest zero that is sharp, or has little loss, is the plasmon at 19.11 eV.", "Up to 8 eV, the mean ε₂ of the transitions between bands has a local peak of 12 at 6.2 eV. For light polarised across c, the ε₂ of the transitions between bands is already over 1 at 0.3 eV, the lowest energy that is looked at, so no onset is given. A clear window, in which it stays under 1 just above the plasmon, is looked for only where the plasmon lies under 5 eV.", "At 633 nm, depending on the polarisation, it reflects 47% across c and 44% along c, a contrast of 3 points.", "Between 0.5 and 5 eV, a small sphere of it in water absorbs with its most prominent peak at 4.28 eV, where its cross-section for each volume is 48 μm² per μm³ and ε is 0.66 + 6.8i for the polarisation that absorbs most. The sphere's plasmon needs ε₁ near −3.5 and a small ε₂.", "From 7.07 eV to 7.33 eV, ε₁ is negative for one polarisation and positive for another, and that is the widest of several such stretches. But to count as hyperbolic it has to be larger in size than ε₂ in both, and no such range is 0.05 eV wide. Within that stretch it comes nearest at 7.23 eV, where ε is −0.76 + 11i across c and 0.74 + 11i along c."]}, "run_times": {"this_property": ["r²SCAN single point with independent-particle optics (10 atoms, 400 k-points, 145 bands, k·p interpolation between the k-points): 1.9 min on 4 vCPUs (AMD EPYC)."]}}